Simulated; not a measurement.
{"formula": "Cu3Mn4ThO12", "space_group": "Im-3", "property": "orbital make-up of the electronic states", "method": {"name": "r²SCAN+U (U = 3 eV on Cu and 1.7 eV on Mn), with Löwdin's projections of the states", "program": "our DFT code", "known_error": "In our tests on eleven compounds of Cr to Ni, VASP's U, which acts on other orbitals than our DFT code's, gave the d states 1 to 9 points more of the valence edge, in one made the lowest empty state another band's, and moved the d states' centre up by up to 0.4 eV and the anion's p down by up to 0.6 in the five where those were compared, while another choice of orbitals often changes a share by 10 to 60% of itself."}, "notes": ["Our DFT code projects the states on free atoms' orbitals, made orthogonal by Löwdin's method, and our own script averages over energy, so counts and shares are approximate.", "A shell's centre is the mean energy of the middle 80% of its filled states, over all its element's atoms, and its marks are the means around their 10% and 90% points. Its count includes its share of the bonds, so a formally empty shell has one too.", "What a shell has below the lowest energy that is counted, as in the 2s bands of N, O and F, is left out, so its count can be short.", "Energies are from the Fermi level, and states are counted down to −12 eV. A shell may have gaps between its marks, so its centre is a mean and needn't be a level. Weight in a distant band can pull a mark far out, and the centre too.", "The U lowers the filled states of the shell that it acts on and raises the empty ones, so these figures depend on its size.", "Densities of states are of both spins, and are converged to about 5%, except beside narrow peaks and in dips. Those at the Fermi level are averaged over about 0.1 eV, so beside a steep edge they take in its tail.", "The rest of the states lies in shells that aren't named, such as most elements' outer s, or in no orbital, as between the atoms. Most metals' empty p shells aren't projected on, so their neighbours' counts and shares take in part of that weight.", "The d shell of Th is wide enough to take in part of the neighbours' states, so its weight in the filled states and at the Fermi level can be too high.", "The f shell of Th is empty in the free atom, so its count is mixed in from other states, and its weight in the filled states and at the Fermi level depends much on the projection.", "These states are calculated without spin–orbit coupling, which would split Th 5f and Th 6d.", "The remaining notes are on the crystal's structure and ground state.", "r²SCAN+U can choose the wrong magnetic order, or give one to a crystal that really has none."], "caution": "The crystal's structure or ground state is in some doubt; see the notes after the results.", "structure": {"cell": {"a": 7.365}, "sites": [["Cu", "6b", 0, 0.5, 0.5], ["Mn", "8c", 0.25, 0.25, 0.25], ["Th", "2a", 0, 0, 0], ["O", "24g", 0, 0.1775, 0.2979]], "relaxed_in": "r²SCAN+U (U = 3 eV on Cu and 1.7 eV on Mn)", "starting_structure": "a measured one from the Crystallography Open Database"}, "values": {"filled_shells": {"Cu 3d": {"electrons_per_atom": 9.2, "centre_eV": -4.19, "lower_mark_eV": -6.4, "upper_mark_eV": -2.5}, "Mn 3d": {"electrons_per_atom": 4.8, "centre_eV": -4.73, "lower_mark_eV": -6.9, "upper_mark_eV": -1.8}, "Th 6d": {"electrons_per_atom": 1.4, "centre_eV": -4.75, "lower_mark_eV": -7.1, "upper_mark_eV": -2.4}, "Th 5f": {"electrons_per_atom": 0.6, "centre_eV": -3.6, "lower_mark_eV": -6.6, "upper_mark_eV": -2.0}, "O 2p": {"electrons_per_atom": 5.0, "centre_eV": -4.2, "lower_mark_eV": -6.8, "upper_mark_eV": -1.9}}, "states_at_the_fermi_level_per_eV_per_atom": 0.2, "mean_states_per_eV_per_atom_in_ranges_from_the_fermi_level": {"−1.5 to 0 eV": 0.15, "−0.3 to 0 eV": 0.18, "0 to 0.3 eV": 0.15, "0 to 1.5 eV": 0.16}, "shares_at_the_fermi_level_percent": {"Mn 3d": 49, "O 2p": 34, "Cu 3d": 8, "the rest": 9}, "states_at_the_fermi_level_per_eV_per_atom_of_its_element": {"Cu 3d": 0.1, "Mn 3d": 0.49, "Th 6d": 0.012, "Th 5f": 0.008, "O 2p": 0.11}}, "ground_state": {"method": "r²SCAN+U", "program": "our DFT code", "energy_above_hull_meV_per_atom": 0, "magnetic_order": "ferrimagnetic"}, "notes_on_the_results": {"notes": ["Within 1.5 eV of the Fermi level the density of states, per eV and atom and averaged over about 0.1 eV, is highest (0.68) at the lower end of that range. Unaveraged, it is under 0.002, as in a gap or a very light band, from about −1.08 to −0.88 eV.", "The remaining notes are on the crystal's structure and ground state.", "The Mn ions lie on a symmetry axis and, by a rough count from the net moment, may have their d level partly filled, and no run started from a Jahn–Teller distortion that alternates from ion to ion. So r²SCAN+U could have missed a gap that needs such a distortion, or an order of the orbitals or charges.", "The electrons with a U may settle in several states, and this is the lowest that a search found in this cell.", "The crystal comes out as a metal with its U, which suits insulators: a U favours moments, and an order of charges or orbitals that would open a gap can be missed."]}, "run_times": {"this_property": ["Our DFT code, r²SCAN+U single point with density of states (20 atoms, 7×7×7 k-mesh, 13×13×13 k-mesh for the density of states, spin-polarised): 55 s on 16 vCPUs (AMD EPYC)."]}}